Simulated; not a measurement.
{"series": "Capture at the (-2/-3) level of Cl_O in α-Al₂O₃, alone and with a neighbouring defect", "what_changes": "the neighbour", "about": "These values are gathered from the members' own records, and the series may have further members that aren't given here. A pair of members is compared in the methods that have both. The methods disagree on it if two put it in opposite orders, each by more than any stated margin, and it's otherwise too close to tell if one is within that margin. Signs are counted likewise. A percentage is null where the mean size is within the margin. Agreement between methods doesn't show that they're right.", "quantities": [{"quantity": "the level above the valence band, in eV", "methods_and_checks": ["DFT, in supercells of 120 to 224 sites, with the screened hybrid HSE06, r²SCAN with 1/ε∞ of exact exchange (DD-r²SCAN), the middle-range hybrid HISS and plain r²SCAN. Each has its own band edges and its own curves, along the line between the two charges' minima. A small v is a vacancy. HSE06's levels passed their lab check, missing 55 measured ones, mostly in Si, Ge and GaN, by 0.13 eV on average (10% of the gap), while HISS's and r²SCAN's failed it. HSE06's differences within a host missed by 0.14 eV, nearly their own mean size, its only three in oxides were about 0.4 eV too shallow, and no gate oxide or silicon nitride was checked."], "members": [{"member": "C_Al–Cl_O", "note": "Its own record has further notes. The search for starts, in HSE06 or r²SCAN, met a state well under its own lowest C_Al–Cl_O(-2), at this charge or another, in which the host had rearranged further or another defect had formed. That state wasn't taken as a start."}, {"member": "Cl_O–Hf_Al", "note": "It's outside the gap in r²SCAN.", "HSE06": 7.97, "DD-r²SCAN": 9.08, "HISS": 8.72, "r²SCAN": 7.17}]}, {"quantity": "the mean of the two charges' relaxation energies, in eV", "methods_and_checks": ["DFT, in supercells of 120 to 224 sites, with the screened hybrid HSE06, r²SCAN with 1/ε∞ of exact exchange (DD-r²SCAN), the middle-range hybrid HISS and plain r²SCAN. Each has its own band edges and its own curves, along the line between the two charges' minima. A small v is a vacancy. These missed their lab check: 20 in HSE06, mostly in GaN, were too large by 0.17 eV on average (53% of their mean), as an offset and not a factor, though changes within a host were good to 28%."], "members": [{"member": "C_Al–Cl_O", "note": "Its own record has further notes."}, {"member": "Cl_O–Hf_Al", "HSE06": 1.07, "DD-r²SCAN": 1.11, "HISS": 1.11, "r²SCAN": 1.05}]}, {"quantity": "the classical barrier to capturing an electron, in eV, where the level is in the gap and the curves give one under 2.5", "methods_and_checks": ["DFT, in supercells of 120 to 224 sites, with the screened hybrid HSE06, r²SCAN with 1/ε∞ of exact exchange (DD-r²SCAN), the middle-range hybrid HISS and plain r²SCAN. Each has its own band edges and its own curves, along the line between the two charges' minima. A small v is a vacancy. These missed their lab check: half of 16 in HSE06 were 0.12 to 2.3 eV where the measured activation energy is under 0.09, so a high one doesn't show that the real capture is slow."], "members": [{"member": "C_Al–Cl_O", "note": "Its own record has further notes.", "HSE06": 0.0, "r²SCAN": 0.0}, {"member": "Cl_O–Hf_Al", "DD-r²SCAN": 0.0, "HISS": 0.03}]}]}